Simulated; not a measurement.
{"material": "amorphous Ta₂O₅", "defect": "As in place of Ta", "method": "These results are calculated by density functional theory, in the hybrid HSE06 unless a key names another functional. The film is modelled by 6 periodic cells, with no surface, which were chosen from 8 for a low energy and a wide gap. First the learned potential PET-MAD-S 1.6 quenched them from the melt at about 70 K/ps, with springs to keep hot anions from pairing. r²SCAN then aged each by keeping whichever of over 100 local disturbances lowered it, and r²SCAN+rVV10 relaxed it to zero stress. Plain r²SCAN then relaxed its atoms once more. Each site is a random Ta atom of a cell. The film only relaxes about the defect, and isn't melted or annealed with it, so an impurity that was there during growth may be bonded otherwise. Our plane-wave PAW DFT code relaxed each charge at fixed volume and spin, first in r²SCAN (500 eV) from distorted starts and from the neighbouring charges' structures, and then in HSE06 (450 eV) from the best of those, at Γ. Spin–orbit coupling and zero-point motion are left out. Charged cells have Kumagai and Oba's correction, and vertical levels that of Gake et al., both in our own code, with the film's dielectric constants from perturbation theory in r²SCAN, at Γ in one to three of its cells.", "known_error": "In our tests, mostly on vacancies, H and main-group guests in oxides and nitrides, a site's thermodynamic level in HSE06 moved by 0.05 eV in VASP at the same structures (root mean square), by 0.2 in a cell four times as large, and by 0.2 with 60% more starts, which moved a mean of six sites by 0.1. Most hardly moved, and a few by 1 eV or more. Those starts moved HSE06's vertical levels by 0.4 eV, and formation energies in both HSE06 and r²SCAN by 0.2, apart from two sites in Si₃N₄. Where we compared them, HSE06's gaps of such cells lay from about 1.5 eV under measured ones (SiO₂ and AlN) to about 1 over (Nb₂O₅), so whether a level near an edge is in a real film's gap isn't settled.", "check_against_measurements": "In HSE06, eleven vertical levels in amorphous oxides were 0.9 eV from measured absorption, photoemission and detrapping energies (root mean square), which misses our bar of 0.6, though an absorption also has the attraction that these leave out. The error in a change was 1.2 eV, against 2.1 for predicting none. HSE06's thermodynamic levels in two silicate glasses failed against redox potentials in melts: under 80% of pairs were in order, and changes were worse than predicting none. A melt compensates each charge and these cells don't, and the errors follow the defect's charge, by about 1 eV for each unit.", "definitions": "A level is the Fermi level at which two relaxed charges are equal in energy, whatever barrier lies between them. A vertical level keeps the atoms of its first charge, and has no attraction between electron and hole. Each method's edges are its own highest filled and lowest empty levels of the same cell with nothing added. They can be tail states, and they and the film's own traps can lie on the miscoordinated atoms that a fast quench leaves. U is the level at which a charge gains an electron less that at which it loses one. It is given only at sites where every carrier is on or beside the defect, and the spin on the As changes in both steps with no bond between anions made or broken, so its mean needn't be the difference of the mean levels. A carrier counts as spread if under about half of it lies in a sphere of 15 atoms' volume. So small a cell can't hold a shallow, hydrogen-like state. A state with no unpaired electron is spin-restricted. Each method has its own state of each charge, which is the lowest that it found, except that one with a spread carrier has to be 0.7 eV lower to count, and one with a carrier trapped elsewhere 0.5 eV. Charges that weren't tried can be lower, as the film itself can trap further carriers. A bond is any contact within 0.45 Å of the covalent radii's sum that no third atom bridges at over 80°. Formation energies have the Fermi level at the method's own valence edge, and exchange atoms with black As and bcc Ta. They leave out what the glass itself gained, where undoing the defect shows a gain. If the As held all the change, its formal valence would be the charge plus 5.", "charges_tried": ["+1", "0", "−1", "−2"], "sites": 6, "levels": [{"charges": "+1/0", "above_valence_edge_in_hse06_ev": {"mean": 0.98, "standard_deviation": 0.21, "sites": 6}, "below_conduction_edge_in_hse06_ev": {"mean": 3.9, "standard_deviation": 0.22, "sites": 6}, "above_valence_edge_by_site_in_hse06_ev": [1.08, 0.76, 1.24, 1.09, 1.03, 0.7], "above_valence_edge_where_all_carriers_are_on_or_beside_the_defect_in_hse06_ev": {"mean": 0.95, "standard_deviation": 0.26, "sites": 4}, "above_valence_edge_in_r2scan_ev": {"mean": 0.3, "standard_deviation": 0.24, "sites": 6}, "notes_on_hse06": ["At 4 of the 6 sites the spin changes on the atoms beside the As, and hardly on the As itself.", "At 2 of the 6 sites a carrier lies mainly on the film's atoms beyond the defect's first neighbours at charge +1, in a trap that the film has anyway or that the defect made."]}, {"charges": "0/−1", "above_valence_edge_in_hse06_ev": {"mean": 3.77, "standard_deviation": 0.33, "sites": 6}, "below_conduction_edge_in_hse06_ev": {"mean": 1.11, "standard_deviation": 0.32, "sites": 6}, "above_valence_edge_by_site_in_hse06_ev": [3.6, 3.57, 4.2, 4.17, 3.43, 3.67], "above_valence_edge_in_r2scan_ev": {"mean": 2.84, "standard_deviation": 0.32, "sites": 6}}, {"charges": "−1/−2", "above_valence_edge_in_hse06_ev": {"mean": 2.14, "standard_deviation": 0.35, "sites": 6}, "below_conduction_edge_in_hse06_ev": {"mean": 2.75, "standard_deviation": 0.41, "sites": 6}, "above_valence_edge_by_site_in_hse06_ev": [1.75, 2.11, 2.69, 1.8, 2.35, 2.12], "above_valence_edge_in_r2scan_ev": {"mean": 1.43, "standard_deviation": 0.35, "sites": 6}}, {"charges": "0/−2", "above_valence_edge_in_hse06_ev": {"mean": 2.96, "standard_deviation": 0.26, "sites": 6}, "below_conduction_edge_in_hse06_ev": {"mean": 1.93, "standard_deviation": 0.29, "sites": 6}, "above_valence_edge_by_site_in_hse06_ev": [2.68, 2.84, 3.45, 2.98, 2.89, 2.89], "above_valence_edge_in_r2scan_ev": {"mean": 2.13, "standard_deviation": 0.25, "sites": 6}}], "vertical_levels": [{"from_charge": "+1", "to_charge": "0", "above_valence_edge_in_hse06_ev": {"mean": 2.95, "standard_deviation": 0.23, "sites": 4}, "below_conduction_edge_in_hse06_ev": {"mean": 1.94, "standard_deviation": 0.26, "sites": 4}, "above_valence_edge_by_site_in_hse06_ev": [null, 2.66, 3.22, 2.99, null, 2.94], "notes_on_hse06": ["At 2 of the 6 sites there is no value, as a carrier lay away from the defect, the orbital nearest the gap wasn't the defect's, the changed state wasn't found on it, or a calculation failed. The mean leaves such sites out."]}, {"from_charge": "0", "to_charge": "+1", "above_valence_edge_in_hse06_ev": {"mean": -0.27, "sites": 1}, "below_conduction_edge_in_hse06_ev": {"mean": 5.06, "sites": 1}, "above_valence_edge_by_site_in_hse06_ev": [null, null, -0.27, null, null, null], "notes_on_hse06": ["At 5 of the 6 sites there is no value, as a carrier lay away from the defect, the orbital nearest the gap wasn't the defect's, the changed state wasn't found on it, or a calculation failed. The mean leaves such sites out.", "At 1 of the 6 sites it lies within the valence band."]}, {"from_charge": "−1", "to_charge": "0", "above_valence_edge_in_hse06_ev": {"mean": 1.26, "standard_deviation": 0.54, "sites": 6}, "below_conduction_edge_in_hse06_ev": {"mean": 3.63, "standard_deviation": 0.52, "sites": 6}, "above_valence_edge_by_site_in_hse06_ev": [0.51, 1.01, 1.91, 1.84, 1.21, 1.05]}, {"from_charge": "−1", "to_charge": "−2", "above_valence_edge_in_hse06_ev": {"mean": 3.89, "standard_deviation": 0.41, "sites": 6}, "below_conduction_edge_in_hse06_ev": {"mean": 1.0, "standard_deviation": 0.35, "sites": 6}, "above_valence_edge_by_site_in_hse06_ev": [3.39, 3.59, 4.08, 4.56, 3.87, 3.83]}, {"from_charge": "−2", "to_charge": "−1", "above_valence_edge_in_hse06_ev": {"mean": 0.83, "standard_deviation": 0.36, "sites": 6}, "below_conduction_edge_in_hse06_ev": {"mean": 4.05, "standard_deviation": 0.42, "sites": 6}, "above_valence_edge_by_site_in_hse06_ev": [0.54, 0.91, 1.41, 0.42, 0.97, 0.75]}], "u_by_charge_in_hse06_ev": {"−1": {"mean": -1.64, "standard_deviation": 0.44, "sites": 6}}, "states_in_hse06": [{"charge": "+1", "sites_by_where_its_carriers_lie": {"on or beside the defect": 4, "some trapped elsewhere in the film": 2}, "sites_where_it_is_the_lowest_of_the_charges_tried_somewhere_in_the_gap": 6, "sites_by_unpaired_electrons": {"1": 6}, "sites_by_element_with_most_spin": {"O": 6}, "the_guests_spin_and_bonds_are_of": "the 4 of these sites with no carrier elsewhere", "spin_on_the_added_As_where_the_state_has_unpaired_electrons": {"mean": -0.01, "standard_deviation": 0.01, "sites": 4}, "bonds_of_the_added_As": {"O": {"mean_number": 4.5, "mean_length_angstrom": 1.74}}, "formation_energy_in_r2scan_ev": {"mean": 6.28, "standard_deviation": 0.46, "sites": 6}}, {"charge": "0", "sites_where_it_is_the_lowest_of_the_charges_tried_somewhere_in_the_gap": 6, "sites_by_unpaired_electrons": {"0": 6}, "bonds_of_the_added_As": {"O": {"mean_number": 4.7, "mean_length_angstrom": 1.75}}, "formation_energy_in_r2scan_ev": {"mean": 6.57, "standard_deviation": 0.36, "sites": 6}}, {"charge": "−1", "sites_by_where_its_carriers_lie": {"on or beside the defect": 6}, "sites_where_it_is_the_lowest_of_the_charges_tried_somewhere_in_the_gap": 0, "sites_by_unpaired_electrons": {"1": 6}, "sites_by_element_with_most_spin": {"As": 6}, "spin_on_the_added_As_where_the_state_has_unpaired_electrons": {"mean": 0.37, "standard_deviation": 0.02, "sites": 6}, "bonds_of_the_added_As": {"O": {"mean_number": 4.0, "mean_length_angstrom": 1.83}}, "formation_energy_in_r2scan_ev": {"mean": 9.41, "standard_deviation": 0.4, "sites": 6}}, {"charge": "−2", "sites_by_where_its_carriers_lie": {"on or beside the defect": 6}, "sites_where_it_is_the_lowest_of_the_charges_tried_somewhere_in_the_gap": 6, "sites_by_unpaired_electrons": {"0": 6}, "bonds_of_the_added_As": {"O": {"mean_number": 3.0, "mean_length_angstrom": 1.79}}, "formation_energy_in_r2scan_ev": {"mean": 10.84, "standard_deviation": 0.7, "sites": 6}}], "film": {"cells": 6, "atoms_in_a_cell": {"O": 75, "Ta": 30}, "atoms_of_all_its_cells_by_number_of_bonds_in_r2scan": {"O": {"2": 305, "3": 144, "4": 1}, "Ta": {"4": 2, "5": 50, "6": 109, "7": 18, "8": 1}}, "density_in_r2scan_rvv10_g_per_cm3": 7.66, "static_dielectric_constant_in_r2scan": 22.49, "electronic_dielectric_constant_in_r2scan": 4.44, "gap_in_hse06_ev": 4.88, "gap_in_r2scan_ev": 3.78, "cells_found_to_trap_one_hole_stably_with_nothing_added_in_hse06": "6 of 6", "level_of_that_hole_above_valence_edge_in_hse06_ev": {"mean": 1.01, "standard_deviation": 0.08, "sites": 6}, "cells_found_to_trap_one_electron_stably_with_nothing_added_in_hse06": "6 of 6", "level_of_that_electron_above_valence_edge_in_hse06_ev": {"mean": 4.6, "standard_deviation": 0.14, "sites": 6}}, "run_times": ["a batch of r²SCAN relaxations in our DFT code, 121 runs (105 atoms): 12 to 547 s each on 16 vCPUs (AMD EPYC, Intel Xeon).", "a batch of HSE06 relaxations in our DFT code, 41 runs (105 atoms): 47 to 1,454 s each on 16 vCPUs (AMD EPYC).", "a batch of HSE06 single points in our DFT code, 6 runs (105 atoms): 156 to 339 s each on 16 vCPUs (AMD EPYC, Intel Xeon)."]}